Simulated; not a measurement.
{"formula": "KCl", "space_group": "Fm-3m", "property": "relaxed structure and ground state", "method": {"name": "LAK", "program": "VASP 6.6.1", "in_general": "The crystal is relaxed with density functional theory in VASP, a plane-wave PAW code, using LAK, a meta-GGA functional, with spin. DFT starts from a learned potential's guess (PET-MAD or PET-OMat) where that lies near the starting structure, and from the starting structure too where the guess goes far. A few collinear magnetic orders are tried wherever a moment survives, and the relaxation keeps the starting symmetry unless such an order lowers it. All this is at 0 K, for perfectly ordered crystals, without zero-point energy, spin–orbit coupling, a Hubbard U or long-range dispersion forces. VASP gives the energies, forces and stresses, and our own optimiser moves the atoms and the cell, with the stress corrected for the finite cutoff."}, "structure": {"cell": {"a": 6.223}, "sites": [["K", "4a", 0, 0, 0], ["Cl", "4b", 0.5, 0.5, 0.5]], "relaxed_in": "LAK", "starting_structure": "a measured one from the Crystallography Open Database", "before_relaxation": {"space_group": "Fm-3m", "cell": {"a": 6.288}, "sites": [["K", "4a", 0, 0, 0], ["Cl", "4b", 0.5, 0.5, 0.5]]}}, "values": {"volume_Å3_per_atom": 30.12, "density_g_per_cm3": 2.06, "formation_energy_eV_per_atom": -2.331, "band_gap_eV": 5.83, "least_direct_gap_eV": 5.83, "magnetic_order": "none"}, "measured": ["Measured at 298 K: a = 6.288 Å (Walker et al., American Mineralogist 89, 204, 2004; COD 9003112). The relaxed volume is 3.1% smaller."], "notes_on_the_results": {"notes": ["Relaxed KCl: space group Fm-3m, 2 atoms in the primitive cell, 30.12 Å³ per atom, 2.06 g/cm³", "Neighbours: K has 6 Cl at 3.11 Å [KCl₆ octahedron]. Cl has 6 K at 3.11 Å.", "Formation energy: −2.331 eV per atom, from bcc K (space group Im-3m) and Cl₂ molecules.", "Magnetism: no moments survive from a start with parallel spins.", "Band gap (LAK): 5.83 eV, direct, at Γ."]}, "run_times": {"this_calculation": ["VASP, LAK single point, 2 runs (2 atoms): 15 s (4×4×4 k-mesh, spin-polarised, light settings) and 17 s (7×7×7 k-mesh) on 4 vCPUs (AMD EPYC).", "The learned potential PET-OMat, finite-difference Hessian to precondition DFT's relaxation (2 atoms): 11 s on 4 vCPUs (AMD EPYC).", "VASP, LAK relaxation (2 atoms, 4×4×4 k-mesh, 3 steps): 29 s on 4 vCPUs (AMD EPYC).", "VASP, LAK single point with band energies (2 atoms, 6×6×6 k-mesh, bands at 47 k-points): 43 s on 4 vCPUs (AMD EPYC).", "Together these used 7.7 vCPU-minutes."]}}